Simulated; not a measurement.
{"formula": "GeTeSe", "space_group": "P2_1/m", "property": "lattice thermal conductivity", "of": {"temperature_K": 600}, "method": {"name": "the phonons' Boltzmann equation with three-phonon, four-phonon and isotope scattering but none by electrons, and wave-like tunnelling between branches, on forces from r²SCAN+rVV10", "program": "The DFT code, phono3py 4.13 and FourPhonon 1.3, with our own scripts for the force constants", "known_error": "In our test of r²SCAN+rVV10 near 300 K on 14 crystals of layers or chains, and none of molecules, it was typically a factor of 1.4 from the measured value, and mostly too high. None of those was a metal or a magnet, or held hydrogen."}, "notes": ["The crystal is taken as perfectly ordered, and any mixing of its elements on one kind of site, as in a solid solution, would usually lower the conductivity, and greatly if their masses differ widely.", "The conductivity is a mean over directions, for the perfect lattice as it is at 0 K, whether or not that survives to this temperature.", "The force constants were fitted to the forces in 244 randomly displaced supercells, without the long-range forces of Born charges, which need a gap.", "Across weak bonds the value is the least sure: in three layered crystals, other random supercells moved it by 11 to 24%, and the ratio of the best direction to the worst by up to 37%.", "The strongest bonds set the cubic forces' share, which says little of a loosely held atom.", "The carriers' medians are weighted by the heat that each mode carries, and that of the free path needn't be the product of the other two. These medians follow whichever modes still carry the heat, so more scattering can raise them.", "The carriers' speed along a direction is only its part that way, and the figures that name no direction are of the mean.", "Branches are counted from the lowest at each wavevector.", "The phonons' mesh has 2,057 wavevectors, and a listed mode's share of the heat is that of all its equivalent wavevectors together. The modes nearest Γ also stand for the longer waves that the mesh misses, so their shares, and those of the lowest frequencies, depend on the mesh. The four-phonon rates are sampled at random, so the lifetime and share of a mode that is scattered mostly that way can be far off.", "Tunnelling between branches is in the conductivity, and is left out of the shares of the heat and of the medians.", "The grains' walls are taken to scatter every phonon. The values by axis within one grain have the bulk crystal's tunnelling.", "The heat capacity and the diffusivity too are the vibrations' alone.", "The supercells' electrons are smeared by 0.2 eV, which weakens any anomaly that comes from the Fermi surface.", "Wavevectors q are in the reciprocal axes of the conventional cell.", "The values leave out spin–orbit coupling.", "The remaining notes are on the crystal's structure and ground state.", "The ground state's two gaps alone don't show whether spin–orbit coupling has inverted the bands."], "caution": "Some of these results are doubtful; see the notes after them.", "values": {"conductivity_W_per_m_K": 0.77, "conductivity_by_axis_W_per_m_K": {"a": 0.41, "b": 1.4, "c": 0.45}, "principal_conductivities_W_per_m_K": [0.34, 0.58, 1.4], "isotopically_pure_conductivity_W_per_m_K": 0.77, "conductivity_in_100_nm_grains_W_per_m_K": 0.68, "conductivity_by_axis_within_one_100_nm_grain_W_per_m_K": {"a": 0.35, "b": 1.2, "c": 0.4}, "frequency_below_which_heat_is_carried_in_100_nm_grains_cm-1": {"50%": 39, "90%": 106}, "percent_of_heat_by_the_lowest_three_branches_in_100_nm_grains": 75, "lattice_thermal_diffusivity_mm2_per_s": 0.5, "isochoric_heat_capacity_MJ_per_m3_K": 1.53, "heat_carriers": {"median_free_path_nm": 6.3, "median_speed_km_per_s": 1.5, "median_lifetime_ps": 3.6, "percent_of_heat_capacity_that_carries_half_the_heat": 2.0}, "heat_carriers_along_the_best_direction": {"median_speed_km_per_s": 1.4, "median_lifetime_ps": 3.0, "percent_of_heat_capacity_that_carries_half_the_heat": 2.1}, "heat_carriers_along_the_worst_direction": {"median_speed_km_per_s": 0.98, "median_lifetime_ps": 6.5, "percent_of_heat_capacity_that_carries_half_the_heat": 0.43}, "frequency_below_which_heat_is_carried_cm-1": {"50%": 36, "90%": 100}, "percent_of_heat_by_frequency_cm-1": {"0 to 20": 24, "20 to 40": 32, "40 to 60": 22, "60 to 80": 8, "80 to 100": 4, "100 to 120": 5, "120 to 140": 2, "over 140": 3}, "percent_of_heat_by_branch": {"1": 28, "2": 30, "3": 19, "4": 3, "5": 2, "6": 2, "7 to 18": 15}, "modes_that_carry_the_most_heat": [{"branch": 3, "at": "q = (0, 1/17, 0)", "equivalent_wavevectors": 2, "frequency_cm-1": 20, "speed_km_per_s": 3.8, "lifetime_ps": 20, "percent_of_heat": 2.2}, {"branch": 2, "at": "q = (0, 1/17, 1/11)", "equivalent_wavevectors": 4, "frequency_cm-1": 13, "speed_km_per_s": 2.4, "lifetime_ps": 23, "percent_of_heat": 1.7}, {"branch": 1, "at": "q = (0, 0, 1/11)", "equivalent_wavevectors": 2, "frequency_cm-1": 6, "speed_km_per_s": 1.7, "lifetime_ps": 81, "percent_of_heat": 1.5}, {"branch": 3, "at": "q = (0, 1/17, 1/11)", "equivalent_wavevectors": 4, "frequency_cm-1": 24, "speed_km_per_s": 3.7, "lifetime_ps": 7.7, "percent_of_heat": 1.3}, {"branch": 3, "at": "q = (1/11, 1/17, −1/11)", "equivalent_wavevectors": 4, "frequency_cm-1": 24, "speed_km_per_s": 3.4, "lifetime_ps": 8.9, "percent_of_heat": 1.2}, {"branch": 3, "at": "q = (1/11, 1/17, 0)", "equivalent_wavevectors": 4, "frequency_cm-1": 26, "speed_km_per_s": 3.6, "lifetime_ps": 7.4, "percent_of_heat": 1.2}, {"branch": 2, "at": "q = (1/11, 1/17, 0)", "equivalent_wavevectors": 4, "frequency_cm-1": 14, "speed_km_per_s": 2.1, "lifetime_ps": 21, "percent_of_heat": 1.1}, {"branch": 2, "at": "q = (1/11, 0, 0)", "equivalent_wavevectors": 2, "frequency_cm-1": 13, "speed_km_per_s": 2.6, "lifetime_ps": 22, "percent_of_heat": 1.1}], "heat_capacity_weighted_anharmonic_linewidth_percent_of_frequency": 7.0, "cubic_forces_at_classical_thermal_displacements_percent_of_harmonic": 28, "four_phonon_percent_of_heat_carrying_phonons_scattering": 18, "tunnelling_percent_of_conductivity": 15}, "structure": {"cell": {"a": 6.132, "b": 3.897, "c": 6.969, "beta": 104.24}, "sites": [["Ge", "2e", 0.0153, 0.25, 0.209], ["Te", "2e", 0.6765, 0.25, 0.5243], ["Se", "2e", 0.2391, 0.25, 0.9495]], "relaxed_in": "r²SCAN+rVV10", "starting_structure": "a calculated one from the Alexandria database"}, "ground_state": {"method": "r²SCAN+rVV10", "program": "dft", "energy_above_hull_meV_per_atom": 76, "magnetic_order": "none"}, "notes_on_the_results": {"notes": ["The direction of the lowest principal value lies 33° from a.", "In r²SCAN+rVV10 the crystal has no gap, or one of under 0.1 eV. Heat that electrons carry, which is most of a good metal's, is left out, and so is their scattering of phonons. In our test, InAs, InSb and black phosphorus, whose calculated gaps are under 0.1 eV, came within 13% of their measured conductivities. Cu, TiC and θ-TaN came within 15% of the lattice's part in published calculations that have that scattering, but W was 4 times as high. Al was about 2 to 3.5 times as high as published even without it. TiN, HfN, TaC and NbC, which were checked for their high values, were 4 to 9 times as high as published lattice parts.", "The conductivity would be 23% higher without four-phonon scattering, and 2% lower in the relaxation-time approximation.", "Our own correction for the longest sound waves, which phono3py's mesh samples poorly, gives 7% of the conductivity.", "Tunnelling isn't calculated again for the mean values without four-phonon scattering, with one isotope of each element and in grains, but is held at 0.11 W/(m K).", "By the fitted force constants, the lowest optical mode at Γ is 54 cm⁻¹, with 45% of its kinetic energy on Ge, 37% on Se and 18% on Te; and the lowest mode of the waves that double the cell, at q = (1/2, 0, 0), is 18 cm⁻¹, moving the atoms mostly along c, with 37% of its kinetic energy on Ge, 32% on Te and 31% on Se. Under 40 cm⁻¹ the fit can be off by tens of cm⁻¹, and can hide a weak instability.", "At 600 K its phonons are strongly damped. Heat then also shifts their frequencies, which is left out, and can change the value by a third or more.", "A separate calculation of its harmonic spectrum, by frozen waves, found no imaginary mode at its own wavevectors.", "The remaining notes are on the crystal's structure and ground state.", "The ground state's bands, in r²SCAN+rVV10, touch or overlap only slightly, and that functional can close a real gap."]}, "run_times": {"this_property": ["Drawing of randomly displaced supercells: 1 s on 4 vCPUs (Intel Xeon).", "r²SCAN+rVV10 single point, 248 runs: from 10 s (18 atoms, 36 k-points) to 45 s (30 atoms, 60 k-points) on 16 vCPUs (AMD EPYC), summing to 83 min.", "phono3py and FourPhonon, phonon Boltzmann transport with three-phonon scattering and randomly sampled four-phonon processes, after a fit of force constants to given forces (6 atoms, 2,057 three-phonon q-points): 5.6 min on 16 vCPUs (Intel Xeon).", "Together these used 24 vCPU-hours."]}}